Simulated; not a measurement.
{"formula": "Y2AuIn", "space_group": "P4/mmm", "property": "plasma frequency and Fermi velocity", "method": {"name": "r²SCAN", "program": "The DFT code and BoltzTraP2 26.3.1", "known_error": "In our tests on 28 metals, its plasma frequencies missed the measured ones by 13% in the median and were mostly too high, most of all in the magnets Fe and FeSn, at 1.7 and 2.6 times the measured."}, "notes": ["BoltzTraP2 interpolated the bands from 195 irreducible k-points. The sums over the Fermi surface are at 300 K, without spin–orbit coupling. The plasma frequency is Drude's, unscreened. All electrons are taken to have one mean free path λ, which isn't calculated. Correlations that make electrons heavier are left out."], "structure": {"cell": {"a": 3.608, "c": 7.646}, "sites": [["Y", "2g", 0, 0, 0.231], ["Au", "1c", 0.5, 0.5, 0], ["In", "1d", 0.5, 0.5, 0.5]], "relaxed_in": "r²SCAN", "starting_structure": "a calculated one from the Alexandria database"}, "values": {"plasma_frequency_eV": 4.34, "rms_fermi_velocity_1e5_m_per_s": 5.4, "resistivity_times_mean_free_path_1e-16_ohm_m2": 15.7, "lowest_plasma_frequency_eV": 4.26, "highest_plasma_frequency_eV": 4.49, "resistivity_times_mean_free_path_along_best_axis_1e-16_ohm_m2": 13.8, "resistivity_times_mean_free_path_along_worst_axis_1e-16_ohm_m2": 16.8}, "ground_state": {"method": "r²SCAN", "program": "dft", "energy_above_hull_meV_per_atom": 27, "magnetic_order": "none"}, "notes_on_the_results": {"notes": ["The plasma frequency is 4.26 eV in the ab plane and 4.49 along c, with a root mean square of 4.34. On their own k-mesh, these sums have 0.61 states per eV and atom at the Fermi level.", "The resistivity times λ is 16.8 × 10⁻¹⁶ Ω m² in the ab plane and 13.8 along c, with a harmonic mean of 15.7."]}, "run_times": {"this_property": ["r²SCAN single point with band energies, 3 runs (4 atoms, 432 k-points): from 7 s (bands at 84 k-points) to 16 s (bands at 195 k-points) on 4 vCPUs (AMD EPYC), summing to 36 s.", "BoltzTraP2, band interpolation and Boltzmann transport, 2 runs (4 atoms, 4 bands): 11 s (195 irreducible k-points) and 12 s (84 irreducible k-points) on 4 vCPUs (AMD EPYC).", "Together these used 3.9 vCPU-minutes."]}}